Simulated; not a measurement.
{"material": "amorphous C₆₀B₄₀ at 2.356 g/cm³", "family": "covalent amorphous films", "design": {"base": "C", "second": "B", "second_percent": 40, "third": null, "third_percent": 0, "fourth": null, "fourth_percent": 0, "packing": 78}, "nominal_atomic_percent": {"B": 40.0, "C": 60.0}, "method": "One cell of this glass, which learned potentials quenched from the melt and DFT then relaxed. One cell's values scatter about the glass's. Springs hindered gas molecules from forming while it was hot, and where there is Si they also hinder any O from bonding to C or H. The density is an input. So fast a quench leaves far more dangling bonds than a real film has, and the composition may really crystallise or unmix. VASP then calculated the cells in r²SCAN+rVV10 at one k-point, without spin. A cell counts as relaxed if no force is over 0.15 eV/Å. A learned potential proposes how the ions follow a strain or a field, and directions in which it slides are pinned. That can leave one cell's modulus a fifth too high. The moduli are Voigt's averages, an upper bound. Neighbours are counted within 0.4 Å of the sum of their covalent radii but not across four-membered rings, and their means are over the atoms other than hydrogen. The mean bond length averages each kind of bond's median, and leaves out bonds to hydrogen. The formation energy is from the elements' crystals and molecules, whose runs had their own cutoff and k-meshes, with no correction. The electrons' responses are plain r²SCAN's. The spectrum is of independent electrons on a finer mesh, with the empty bands raised by HSE06's shift. The index is at 633 nm, from ε∞ in a finite field, with that spectrum's dispersion. A defect's absorption can pull a cell's index below √ε∞.", "check_against_measurements": {"summary": "Against measurements on deposited films, at their measured densities, this method's mean error, and its root-mean-square error in a change, were: Young's modulus 15% high and 31% (9 cases, and 4 with no value); index 31% high and 76% (10 cases, and 7 with no value); dielectric constant κ 4% low and 23% (13 cases, and 1 with no value). Over amorphous materials of all sorts, they were 1% high and 2% for 50 bond lengths, and 1% high and 13% for 53 coordination numbers. The index did no better than predicting no change. No formation energy or thermal conductivity was compared.", "properties": {"Young's modulus": {"bar": "missed, with an error in a change of 31%, against a bar of 22% and 143% for predicting no change", "least_change_taken_as_resolved": "37%"}, "dielectric constant κ": {"bar": "missed, with an error in a change of 23%, against a bar of 15% and 40% for predicting no change", "least_change_taken_as_resolved": "27%"}, "mean bond length": {"bar": "missed, with an error in a change of 2.7% among films, against a bar of 2% and 22% for predicting no change", "least_change_taken_as_resolved": "4%"}, "mean coordination number": {"bar": "missed, with an error in a change of 13% (15% among films), against a bar of 10% and 69% for predicting no change", "least_change_taken_as_resolved": "17%"}}, "failed": {"refractive index": "an error in a change of 76%, against a bar of 3.5% and 18% for predicting no change"}}, "atoms_in_the_cell": {"B": 40, "C": 60}, "density_g_per_cm3": 2.356, "youngs_modulus_gpa": 297.437, "mean_coordination": 3.76, "mean_bond_length_angstrom": 1.586, "formation_energy_ev_per_atom": 0.382, "pressure_gpa": 0.132, "bulk_modulus_gpa": 198.496, "shear_modulus_gpa": 118.95, "hse06_gap_between_levels_at_gamma_ev": 0.544, "failures": ["It gave no response to a field. Its gap in r²SCAN is under 0.25 eV, which is too narrow for a finite field."], "structure_from_the_learned_potential": {"cubic_cell_side_angstrom": 9.332, "positions_angstrom": {"B": [[4.457, 8.216, 9.154], [5.41, 8.649, 2.071], [3.927, 7.584, 5.803], [0.481, 1.131, 2.98], [6.413, 1.081, 5.995], [5.269, 5.534, 7.655], [0.536, 4.744, 6.203], [8.65, 3.078, 1.865], [6.288, 8.494, 7.49], [7.419, 8.429, 4.59], [8.856, 4.979, 3.734], [5.36, 0.834, 3.063], [1.803, 6.715, 1.109], [1.337, 1.618, 5.153], [4.293, 3.561, 7.307], [8.799, 5.224, 1.324], [1.673, 9.27, 7.98], [8.517, 2.819, 5.681], [6.123, 7.032, 2.677], [4.264, 0.619, 7.332], [4.193, 0.587, 1.7], [8.776, 0.324, 6.762], [4.414, 0.439, 4.543], [0.893, 3.339, 4.114], [8.122, 8.753, 1.396], [6.617, 3.81, 3.017], [4.134, 3.455, 2.648], [0.702, 1.543, 7.816], [5.614, 1.178, 0.01], [7.198, 1.668, 4.187], [9.248, 9.191, 4.801], [2.869, 6.633, 7.847], [8.585, 8.502, 9.05], [2.987, 1.539, 9.278], [3.153, 3.24, 5.67], [6.263, 5.962, 5.038], [2.713, 9.265, 3.808], [5.308, 6.525, 9.294], [5.309, 8.346, 3.775], [7.526, 6.337, 7.393]], "C": [[9.051, 4.721, 9.099], [4.824, 1.171, 5.956], [9.162, 4.074, 4.998], [2.99, 2.455, 3.166], [8.624, 6.954, 6.402], [4.999, 5.476, 0.994], [7.844, 4.946, 8.172], [7.977, 4.495, 2.477], [0.378, 6.264, 6.083], [3.856, 8.128, 4.363], [7.458, 7.562, 8.503], [4.865, 4.189, 0.423], [8.908, 3.242, 0.203], [2.894, 7.571, 1.929], [3.662, 1.063, 3.171], [6.992, 1.772, 0.442], [5.932, 4.492, 4.415], [2.816, 0.771, 7.936], [8.042, 0.397, 3.897], [5.264, 5.701, 2.348], [6.52, 7.262, 4.15], [0.188, 1.716, 6.282], [1.906, 6.158, 8.978], [7.599, 1.765, 1.835], [5.829, 3.315, 5.295], [1.267, 0.381, 4.196], [2.285, 2.82, 4.502], [4.345, 1.796, 0.634], [5.989, 6.179, 6.519], [6.525, 2.135, 2.885], [2.79, 3.863, 7.037], [6.992, 2.436, 5.554], [0.697, 2.358, 9.184], [4.447, 3.142, 1.187], [5.379, 4.097, 8.321], [8.426, 8.292, 5.839], [4.993, 4.625, 3.256], [6.919, 3.908, 8.365], [0.227, 9.213, 8.081], [0.647, 6.114, 1.908], [1.55, 4.383, 7.35], [1.603, 6.754, 5.456], [4.39, 6.931, 8.085], [5.158, 7.454, 6.824], [1.1, 5.111, 8.568], [0.608, 2.753, 2.709], [1.846, 2.48, 2.082], [6.56, 7.33, 0.218], [1.799, 2.145, 0.679], [6.765, 7.948, 1.497], [2.752, 7.552, 3.355], [7.258, 9.202, 6.468], [1.657, 6.802, 4.031], [8.447, 0.536, 2.408], [0.627, 6.118, 3.296], [3.929, 8.391, 1.274], [7.539, 2.857, 9.115], [4.632, 2.749, 5.851], [2.655, 6.994, 6.349], [5.264, 0.004, 8.394]]}}, "structure_relaxed_by_dft": {"cubic_cell_side_angstrom": 9.332, "positions_angstrom": {"B": [[4.406, 8.218, 9.116], [5.369, 8.612, 2.072], [3.905, 7.594, 5.813], [0.434, 1.071, 3.051], [6.411, 1.083, 6.013], [5.269, 5.526, 7.65], [0.551, 4.721, 6.197], [8.633, 3.041, 1.839], [6.263, 8.487, 7.456], [7.495, 8.395, 4.574], [8.851, 4.993, 3.739], [5.335, 0.818, 3.054], [1.774, 6.705, 1.114], [1.353, 1.592, 5.166], [4.328, 3.662, 7.29], [8.78, 5.219, 1.366], [1.671, 9.252, 8.013], [8.549, 2.784, 5.676], [6.098, 7.052, 2.676], [4.182, 0.675, 7.3], [4.19, 0.567, 1.702], [8.817, 0.312, 6.755], [4.416, 0.435, 4.534], [0.876, 3.311, 4.137], [8.074, 8.778, 1.38], [6.626, 3.814, 3.045], [4.162, 3.433, 2.671], [0.909, 1.572, 7.793], [5.639, 1.126, 9.298], [7.196, 1.654, 4.184], [9.242, 9.189, 4.82], [2.868, 6.629, 7.853], [8.547, 8.549, 9.056], [3.022, 1.587, 9.3], [3.141, 3.28, 5.647], [6.294, 5.988, 5.019], [2.704, 9.252, 3.821], [5.278, 6.522, 9.319], [5.295, 8.31, 3.756], [7.584, 6.348, 7.463]], "C": [[9.078, 4.669, 9.084], [4.807, 1.208, 5.95], [9.161, 4.074, 5.003], [2.982, 2.447, 3.168], [8.613, 6.927, 6.407], [4.993, 5.46, 0.992], [7.883, 4.968, 8.246], [7.971, 4.475, 2.481], [0.38, 6.247, 6.064], [3.856, 8.12, 4.369], [7.42, 7.57, 8.513], [4.878, 4.168, 0.417], [8.935, 3.204, 0.182], [2.861, 7.564, 1.913], [3.628, 1.04, 3.152], [6.99, 1.724, 0.41], [5.948, 4.54, 4.445], [2.745, 0.883, 7.925], [8.057, 0.422, 3.893], [5.272, 5.698, 2.353], [6.538, 7.286, 4.148], [0.216, 1.707, 6.302], [1.914, 6.144, 8.981], [7.577, 1.779, 1.828], [5.845, 3.349, 5.31], [1.263, 0.34, 4.221], [2.272, 2.765, 4.517], [4.39, 1.764, 0.628], [5.956, 6.175, 6.495], [6.484, 2.131, 2.885], [2.822, 3.94, 6.994], [6.999, 2.437, 5.546], [0.779, 2.378, 9.159], [4.501, 3.117, 1.194], [5.409, 4.087, 8.334], [8.41, 8.282, 5.848], [5.018, 4.629, 3.269], [6.941, 3.893, 8.398], [0.237, 9.198, 8.098], [0.591, 6.149, 1.899], [1.548, 4.384, 7.355], [1.59, 6.781, 5.461], [4.39, 6.908, 8.069], [5.155, 7.454, 6.8], [1.134, 5.084, 8.583], [0.57, 2.724, 2.724], [1.829, 2.484, 2.108], [6.525, 7.351, 0.24], [1.85, 2.204, 0.712], [6.752, 7.958, 1.494], [2.729, 7.56, 3.344], [7.276, 9.232, 6.511], [1.648, 6.811, 4.031], [8.45, 0.524, 2.402], [0.591, 6.147, 3.305], [3.886, 8.381, 1.239], [7.576, 2.814, 9.059], [4.641, 2.777, 5.777], [2.62, 7.052, 6.374], [5.206, 0.007, 8.32]]}}, "run_times": ["melt and quenches on learned NEPs in LAMMPS, and an anneal on PET-MAD-S 1.6, 6 runs (100 atoms): 3,698 to 3,857 s each on 4 vCPUs (Intel Xeon).", "r²SCAN+rVV10 relaxation in VASP, 6 runs (100 atoms): 366 to 933 s each on 16 vCPUs (AMD EPYC, Intel Xeon).", "r²SCAN response to a field in VASP, with no result, 3 runs: 40 to 46 s each on 16 vCPUs (AMD EPYC, Intel Xeon).", "r²SCAN+rVV10 elastic constants in VASP, 6 runs (100 atoms): 555 to 897 s each on 16 vCPUs (AMD EPYC, Intel Xeon).", "HSE06 levels in VASP, 4 runs (100 atoms): 44 to 60 s each on 16 vCPUs (AMD EPYC, Intel Xeon).", "r²SCAN optical spectrum in VASP, 4 runs (100 atoms): 258 to 269 s each on 16 vCPUs (AMD EPYC, Intel Xeon).", "r²SCAN response to a field in VASP (100 atoms): 1,010 s on 16 vCPUs (AMD EPYC).", "r²SCAN+rVV10 force constants in VASP (100 atoms): 598 s on 16 vCPUs (AMD EPYC)."]}